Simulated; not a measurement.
{"formula": "Y3FeSn3", "space_group": "C2/m", "property": "Bader charges", "method": {"name": "r²SCAN, with Bader's analysis of the density", "program": "our DFT code", "known_error": "In our tests on over 100 crystals, our DFT code's and VASP's mean charges of an element differed by 0.01 e in the median, and by about 0.3 e at most, in perchlorates, where our DFT code's match a calculation with all the electrons."}, "notes": ["Sites are numbered by element in the order of the structure's list, and are given only where an element's atoms differ by 0.05 e or more.", "A Bader charge is not an oxidation state: in a salt it's usually smaller, and in an alloy it also counts how the atoms share the space.", "Our own script averages the atoms' charges, and gives any maximum of the density on a bond between two like atoms of a non-metal or metalloid to those atoms.", "Electrons between the atoms, as in an electride, count as an atom's unless the density has a maximum there.", "The values leave out spin–orbit coupling.", "The remaining notes are on the crystal's structure and ground state.", "r²SCAN puts the magnetic metals Cr, Fe and Co too low in energy beside many of their compounds, so one that has been made can seem unstable, most of all where that element is among its competing phases.", "r²SCAN can give a metal moments that are too large, or that the real one lacks, and can choose the wrong order."], "caution": "The crystal's structure or ground state is in some doubt; see the notes after the results.", "values": {"mean_charges_e": {"Y": 1.56, "Fe": -0.32, "Sn": -1.45}, "charges_of_unlike_sites_e": {"Y1": 1.58, "Y2": 1.53, "Y3": 1.56, "Sn1": -1.11, "Sn2": -1.6, "Sn3": -1.64}, "mean_basin_volumes_Å3": {"Y": 18.0, "Fe": 18.9, "Sn": 34.5}}, "structure": {"cell": {"a": 11.286, "b": 4.489, "c": 14.824, "beta": 110.08}, "sites": [["Y", "4i", 0.0294, 0, 0.3825], ["Y", "4i", 0.0931, 0, 0.919], ["Y", "4i", 0.2441, 0, 0.2286], ["Fe", "4i", 0.263, 0, 0.596], ["Sn", "4i", 0.3568, 0, 0.4518], ["Sn", "4i", 0.367, 0, 0.9253], ["Sn", "4i", 0.4636, 0, 0.7602]], "relaxed_in": "r²SCAN", "starting_structure": "a guess, made by putting other elements into a known structure and scaling its cell"}, "ground_state": {"method": "r²SCAN", "program": "our DFT code", "energy_above_hull_meV_per_atom": 83, "magnetic_order": "antiferromagnetic"}, "notes_on_the_results": {"notes": ["The remaining notes are on the crystal's structure and ground state.", "A non-collinear magnetic order, of which none was calculated, is likely to be lower.", "In its magnetic order, a distortion shifts atoms by up to 0.04 Å, which is averaged out in the structure that is given."]}, "run_times": {"this_property": ["Our DFT code, r²SCAN single point with Bader charges (28 atoms, 144 k-points, spin-polarised): 9.7 min on 16 vCPUs (Intel Xeon)."]}}